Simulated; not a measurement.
{"formula": "Sc3Co3Zn8", "space_group": "Immm", "property": "orbital make-up of the electronic states", "method": {"name": "r²SCAN, with Löwdin's projections of the states", "program": "our DFT code", "known_error": "In our tests on 61 crystals, our DFT code and VASP agreed within 0.05 eV on a centre and 1 point on a share nine times in ten, but another choice of orbitals often changes a share by 10 to 60% of itself, and typically moves a centre by 0.1 eV, or by 0.3 for an early metal's d and 0.7 for a metal's p."}, "notes": ["Our DFT code projects the states on free atoms' orbitals, made orthogonal by Löwdin's method, and our own script averages over energy, so counts and shares are approximate.", "A shell's centre is the mean energy of the middle 80% of its filled states, over all its element's atoms, and its marks are the means around their 10% and 90% points. Its count includes its share of the bonds, so a formally empty shell has one too.", "In our tests against measurement (in arXiv:1505.05245 and arXiv:2007.11150), r²SCAN put the d states of Zn and Cd 1.6 to 3.2 eV too high.", "Energies are from the Fermi level, and states are counted down to −12 eV, or −17 for Sc 3d and Zn 3d. A shell may have gaps between its marks, so its centre is a mean and needn't be a level. Weight in a distant band can pull a mark far out, and the centre too.", "Densities of states are of both spins, and are converged to about 5%, except beside narrow peaks and in dips. Those at the Fermi level are averaged over about 0.1 eV, so beside a steep edge they take in its tail.", "The rest of the states lies in shells that aren't named, such as most elements' outer s, or in no orbital, as between the atoms. Most metals' empty p shells aren't projected on, so their neighbours' counts and shares take in part of that weight.", "The d shell of Sc is wide enough to take in part of the neighbours' states, so its weight in the filled states and at the Fermi level can be too high.", "The remaining notes are on the crystal's structure and ground state.", "r²SCAN puts the magnetic metals Cr, Fe and Co too low in energy beside many of their compounds, so one that has been made can seem unstable, most of all where that element is among its competing phases.", "r²SCAN can give a metal moments that are too large, or that the real one lacks, and can choose the wrong order."], "structure": {"cell": {"a": 4.166, "b": 8.805, "c": 11.585}, "sites": [["Sc", "2a", 0, 0, 0], ["Sc", "4i", 0, 0, 0.3], ["Co", "2d", 0.5, 0, 0.5], ["Co", "4h", 0, 0.1543, 0.5], ["Zn", "8l", 0, 0.2833, 0.1282], ["Zn", "8l", 0, 0.3607, 0.351]], "relaxed_in": "r²SCAN", "starting_structure": "a calculated one from the Alexandria database"}, "values": {"filled_shells": {"Sc 3d": {"electrons_per_atom": 2.2, "centre_eV": -1.86, "lower_mark_eV": -5.6, "upper_mark_eV": -0.3}, "Co 3d": {"electrons_per_atom": 7.9, "centre_eV": -2.44, "lower_mark_eV": -4.1, "upper_mark_eV": -0.9}, "Zn 3d": {"electrons_per_atom": 10.0, "centre_eV": -7.52, "lower_mark_eV": -8.0, "upper_mark_eV": -7.0}}, "states_at_the_fermi_level_per_eV_per_atom": 0.5, "mean_states_per_eV_per_atom_in_ranges_from_the_fermi_level": {"−1.5 to 0 eV": 0.64, "−0.3 to 0 eV": 0.46, "0 to 0.3 eV": 0.57, "0 to 1.5 eV": 0.63}, "shares_at_the_fermi_level_percent": {"Sc 3d": 41, "Co 3d": 26, "Zn 3d": 1, "the rest": 32}, "states_at_the_fermi_level_per_eV_per_atom_of_its_element": {"Sc 3d": 0.94, "Co 3d": 0.6, "Zn 3d": 0.011}}, "ground_state": {"method": "r²SCAN", "program": "our DFT code", "energy_above_hull_meV_per_atom": 44, "magnetic_order": "ferromagnetic"}, "notes_on_the_results": {"notes": ["Within 1.5 eV of the Fermi level the density of states, per eV and atom and averaged over about 0.1 eV, is highest (0.86) at +0.70 eV. Within 1.5 eV of the Fermi level it is lowest (0.36) at +1.40 eV."]}, "run_times": {"this_property": ["Our DFT code, r²SCAN single point with density of states (14 atoms, 10×10×10 k-mesh, 17×17×17 k-mesh for the density of states, spin-polarised): 4.9 min on 16 vCPUs (AMD EPYC)."]}}